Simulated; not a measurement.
{"formula": "Mg2Pd3Bi2", "space_group": "R3m", "property": "plasma frequency and Fermi velocity", "method": {"name": "r²SCAN", "program": "The DFT code and BoltzTraP2 26.3.1", "known_error": "In our tests on 28 metals, its plasma frequencies missed the measured ones by 13% in the median and were mostly too high, most of all in the magnets Fe and FeSn, at 1.7 and 2.6 times the measured."}, "notes": ["BoltzTraP2 interpolated the bands from 144 irreducible k-points. The sums over the Fermi surface are at 300 K, without spin–orbit coupling. The plasma frequency is Drude's, unscreened. All electrons are taken to have one mean free path λ, which isn't calculated. Correlations that make electrons heavier are left out."], "values": {"plasma_frequency_eV": 5.03, "rms_fermi_velocity_1e5_m_per_s": 7.31, "resistivity_times_mean_free_path_1e-16_ohm_m2": 14.5, "lowest_plasma_frequency_eV": 4.93, "highest_plasma_frequency_eV": 5.07, "resistivity_times_mean_free_path_along_best_axis_1e-16_ohm_m2": 14.1, "resistivity_times_mean_free_path_along_worst_axis_1e-16_ohm_m2": 15.2}, "structure": {"cell": {"a": 4.65, "c": 22.575}, "sites": [["Mg", "3a", 0, 0, 0], ["Mg", "3a", 0, 0, 0.4927], ["Pd", "3a", 0, 0, 0.1232], ["Pd", "3a", 0, 0, 0.6203], ["Pd", "3a", 0, 0, 0.8711], ["Bi", "3a", 0, 0, 0.25], ["Bi", "3a", 0, 0, 0.744]], "relaxed_in": "r²SCAN", "starting_structure": "a calculated one from the Open Quantum Materials Database"}, "ground_state": {"method": "r²SCAN", "program": "dft", "energy_above_hull_meV_per_atom": 40, "magnetic_order": "none"}, "notes_on_the_results": {"notes": ["The plasma frequency is 5.07 eV in the ab plane and 4.93 along c, with a root mean square of 5.03. On their own k-mesh, these sums have 0.36 states per eV and atom at the Fermi level.", "The resistivity times λ is 14.1 × 10⁻¹⁶ Ω m² in the ab plane and 15.2 along c, with a harmonic mean of 14.5."]}, "run_times": {"this_property": ["r²SCAN single point with band energies, 2 runs (7 atoms, 338 k-points): 16 s (bands at 58 k-points) and 25 s (bands at 144 k-points) on 4 vCPUs (AMD EPYC).", "r²SCAN single point with band energies (7 atoms, 338 k-points, bands at 320 k-points): 12 s on 16 vCPUs (AMD EPYC).", "BoltzTraP2, band interpolation and Boltzmann transport, 2 runs (7 atoms, 4 bands): 8 s (58 irreducible k-points) and 9 s (144 irreducible k-points) on 4 vCPUs (Intel Xeon).", "Together these used 7.1 vCPU-minutes."]}}